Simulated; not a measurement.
{"formula": "KCaVCl6", "space_group": "P-31c", "property": "magnetic ground state among collinear orders", "method": {"name": "r²SCAN+U+rVV10 (U = 1 eV on V)", "program": "dft", "known_error": "On oxides and halides with a U in our tests, it told rightly whether a magnet has a net moment or is an antiferromagnet in 158 of 184, missed measured ordered moments by 0.3 μB on average, and gave an order to 10 of 11 that really have none. Its competing phases and elements may have used any of our builds. Put on one zero, their energies agreed within 0.13 meV per atom in nine of ten, but about one magnetic run in fifty ended in another state."}, "notes": ["The moments are spins alone, and a site's is that within a sphere whose radius is about 0.4 of its atom's shortest bond.", "In our tests on five chlorides and bromides, the gap in r²SCAN with a U was up to 1.5 eV too narrow."], "caution": "Some of these results are doubtful; see the notes after them.", "values": {"magnetic_order": "ferromagnetic", "kind_of_order_is_decided_in_this_method": false, "net_moment_μB_per_formula_unit": 2.0, "magnetisation_T": 0.092, "site_moments_μB": {"V": 1.76}, "list_of_orders": [{"order": "parallel spins", "energy_meV_per_magnetic_atom": 0}, {"order": "spins opposed in 2/3 of the V–V pairs at 6.72 Å and 1/3 at 7.52 Å", "energy_meV_per_magnetic_atom": 0.0}, {"order": "spins opposed in 2/3 of the V–V pairs at 6.72 Å and half at 7.52 Å", "energy_meV_per_magnetic_atom": 0.1}, {"order": "spins opposed in none of the V–V pairs at 6.72 Å and half at 7.52 Å", "energy_meV_per_magnetic_atom": 0.1}]}, "structure": {"cell": {"a": 6.72, "c": 12.894}, "sites": [["K", "2b", 0, 0, 0], ["Ca", "2c", "1/3", "2/3", 0.25], ["V", "2d", "2/3", "1/3", 0.25], ["Cl", "12i", 0.0361, 0.3828, 0.6418]], "relaxed_in": "r²SCAN+U+rVV10 (U = 1 eV on V)", "starting_structure": "a calculated one from the Alexandria database"}, "ground_state": {"method": "r²SCAN+U+rVV10", "program": "dft", "energy_above_hull_meV_per_atom": 22}, "notes_on_the_results": {"notes": ["By their coarse meshes of k-points, the list's energies can be several meV off.", "The lowest orders that were compared lie within 1 meV per magnetic atom of each other, so in this method the crystal would order only below about 10 K, if at all, unless other pairs of spins couple more strongly.", "The magnetic order is undecided, since the lowest states are too close to rank with confidence. One of them has opposed spins and no net moment, and the values are for another.", "This is the lowest state found from seven collinear starts. The list's distances and energies, per V, are from rougher runs with fewer k-points, on the structure relaxed from parallel spins. In the rougher runs, an opposed order at +0.1 meV per V has a gap in r²SCAN+U+rVV10 that is 0.11 eV wider than parallel spins'. The list leaves out further states, from +0.1 up.", "The electrons with a U may settle in several states, and this is the lowest that a search found in this cell."]}}